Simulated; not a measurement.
{"formula": "MgIn12Bi3", "space_group": "P4/mmm", "property": "plasma frequency and Fermi velocity", "method": {"name": "r²SCAN", "program": "The DFT code and BoltzTraP2 26.3.1", "known_error": "In our tests on 28 metals, its plasma frequencies missed the measured ones by 13% in the median and were mostly too high, most of all in the magnets Fe and FeSn, at 1.7 and 2.6 times the measured."}, "notes": ["BoltzTraP2 interpolated the bands from 5928 irreducible k-points. The sums over the Fermi surface are at 300 K, without spin–orbit coupling. The plasma frequency is Drude's, unscreened. All electrons are taken to have one mean free path λ, which isn't calculated. Correlations that make electrons heavier are left out."], "values": {"plasma_frequency_eV": 5.67, "rms_fermi_velocity_1e5_m_per_s": 8.9, "resistivity_times_mean_free_path_1e-16_ohm_m2": 14.9, "lowest_plasma_frequency_eV": 5.5, "highest_plasma_frequency_eV": 6.0, "resistivity_times_mean_free_path_along_best_axis_1e-16_ohm_m2": 14.4, "resistivity_times_mean_free_path_along_worst_axis_1e-16_ohm_m2": 15.1}, "structure": {"cell": {"a": 4.967, "c": 17.803}, "sites": [["Mg", "1a", 0, 0, 0], ["In", "1c", 0.5, 0.5, 0], ["In", "1d", 0.5, 0.5, 0.5], ["In", "2h", 0.5, 0.5, 0.2474], ["In", "4i", 0, 0.5, 0.1166], ["In", "4i", 0, 0.5, 0.3719], ["Bi", "1b", 0, 0, 0.5], ["Bi", "2g", 0, 0, 0.2394]], "relaxed_in": "r²SCAN", "starting_structure": "a calculated one from the Alexandria database"}, "ground_state": {"method": "r²SCAN", "program": "dft", "energy_above_hull_meV_per_atom": 95, "magnetic_order": "none"}, "notes_on_the_results": {"notes": ["The plasma frequency is 5.50 eV in the ab plane and 6.00 along c, with a root mean square of 5.67. On their own k-mesh, these sums have 0.43 states per eV and atom at the Fermi level.", "The resistivity times λ is 15.1 × 10⁻¹⁶ Ω m² in the ab plane and 14.4 along c, with a harmonic mean of 14.9."]}, "run_times": {"this_property": ["r²SCAN single point with band energies, 17 runs (16 atoms, 128 k-points): from 12 s (bands at 30 k-points) to 1.9 min (bands at 1,482 k-points) on 16 vCPUs, summing to 19 min.", "BoltzTraP2, band interpolation and Boltzmann transport, 6 runs (16 atoms): from 4 s (8 bands, 30 irreducible k-points) to 44 s (9 bands, 2,210 irreducible k-points) on 4 vCPUs (AMD EPYC), summing to 84 s.", "BoltzTraP2, band interpolation and Boltzmann transport (16 atoms, 9 bands, 5,928 irreducible k-points): 3.4 min on 32 vCPUs (AMD EPYC).", "Together these used 7.1 vCPU-hours."]}}